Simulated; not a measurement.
{"formula": "KPu2F8", "space_group": "C2/m", "property": "magnetic ordering temperature, exchange couplings and magnons", "method": {"name": "r²SCAN linear response, with a classical Monte Carlo", "program": "The DFT code and UppASD 6.0.2", "known_error": "Our tests had too few crystals with such spins to give its error, but a weak ferromagnet's temperature can be over ten times too high."}, "notes": ["These values belong to the calculated collinear order, which may well not be the real one, and another order would have others.", "The spins are turned slightly, with all the electrons free to relax, and the energy is mapped on E = −Σ J e·e over pairs of unit vectors, so a positive J favours parallel spins.", "The response is on a k-mesh of 540 points, with 122 empty bands and a smearing of 0.1 eV.", "The response leaves out the U with which the crystal was relaxed.", "The Curie–Weiss temperature is much rougher than an ordering temperature, and can have the wrong sign where couplings compete.", "The remaining notes are on the crystal's structure and ground state.", "r²SCAN+U can choose the wrong magnetic order, or give one to a crystal that really has none."], "caution": "Some of these results are doubtful; see the notes after them.", "values": {"curie_temperature_K": null}, "structure": {"cell": {"a": 7.112, "b": 10.832, "c": 4.388, "beta": 100.28}, "sites": [["K", "2a", 0, 0, 0], ["Pu", "4h", 0, 0.3229, 0.5], ["F", "4g", 0, 0.2564, 0], ["F", "4i", 0.3878, 0, 0.2304], ["F", "8j", 0.192, 0.1452, 0.5784]], "relaxed_in": "r²SCAN+U (U = 1 eV on Pu)", "starting_structure": "a calculated one from the Alexandria database"}, "ground_state": {"method": "r²SCAN+U", "program": "dft", "energy_above_hull_meV_per_atom": 14, "magnetic_order": "ferromagnetic", "kind_of_order_is_decided_in_this_method": false}, "notes_on_the_results": {"notes": ["Because of the f moments of Pu, none of the figures below is given as a value.", "An oxide or a halide without a gap is often a false metal, whose couplings can be far from the real crystal's.", "In this calculation it is a metal. Its spins are Pu 4.51 μB, with what they induce around them. Spin–orbit coupling is left out, and the functional describes the f moments of Pu badly, so what follows may be far from the truth.", "The chief couplings in meV, each with the first atom's number of such neighbours: Pu–Pu +3.47 (1 at 3.84 Å), +2.06 (2 at 3.89 Å), +2.02 (2 at 4.39 Å), +0.08 (2 at 5.37 Å), +0.11 (2 at 5.83 Å).", "All of one atom's couplings add up to: Pu +12.3 meV. The model fades them out between 7 and 14 Å, and each sum is of the faded ones, though the chief couplings are given whole.", "In the model this order is stable against every small turn, so no spiral, canting or other order lies lower.", "In a classical Monte Carlo (UppASD) it orders at 32 K, against 47 K in mean field. The Curie–Weiss temperature is +47 K.", "Magnons, by UppASD's linear spin-wave theory without anisotropy: their band is 10 meV wide, and the stiffness D of ħω = Dq² is 15 meV Å², the geometric mean of three principal values that run from 12 to 21. That is an exchange stiffness A of 0.33 pJ/m. The higher magnons would be broadened by the electrons' spin flips.", "The remaining notes are on the crystal's structure and ground state.", "The ground state's moments on plutonium are the spins alone, without the orbital moments that spin–orbit coupling brings. The real moments on plutonium, and their order, may be quite different, or they may vanish.", "The magnetic order is undecided, since the lowest states are too close to rank with confidence.", "An order of the f orbitals shifts atoms by up to 0.04 Å, which is averaged out in the structure that is given.", "The ground state's Fermi level lies about 0.1 eV above a gap of about 1.5 eV, with 1 electron between them for every 11 atoms, and less than 0.1 eV below a gap of about 0.7 eV, with 1 hole between them for every 11 atoms.", "The crystal comes out as a metal with its U, which suits insulators: a U favours moments, and an order of charges or orbitals that would open a gap can be missed."]}, "run_times": {"this_property": ["r²SCAN single point (11 atoms, 96 k-points, spin-polarised, light settings): 32 s on 4 vCPUs (AMD EPYC).", "r²SCAN single point with exchange couplings (11 atoms, 540 k-points, spin-polarised): 26 min on 16 vCPUs (Intel Xeon).", "UppASD, classical Heisenberg Monte Carlo temperature scan with the model's ground state and spin waves (2 spins and 138 couplings per cell, supercells of some thousands of spins): 16 s on 16 vCPUs (Intel Xeon).", "Together these used 6.9 vCPU-hours."]}}